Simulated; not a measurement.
{"formula": "Ca3VN3", "space_group": "Cmcm", "property": "point defect", "of": {"defect": "V vacancy"}, "method": {"name": "HSE06 supercell at one k-point, with the atoms held where r²SCAN left them after a search in PBEsol, and corrected for its size", "program": "VASP 6.6.1, with our DFT code for the band gap and the permittivities, and pydefect 0.10.1 for the correction", "known_error": "This sort of defect wasn't checked systematically, but donors' levels deeper than 0.1 eV were 0.3 eV from measured ones on average, and anion vacancies' 0.5 eV."}, "notes": ["Charges from +3 to −1 were calculated, in a supercell of 56 atoms whose images lie 9.9 Å apart. There, at one mean-value k-point, away from Γ, VASP relaxed 18 defect structures with PBEsol, and then, with r²SCAN, the best at each charge that the defect held. A relaxation stops, often at its first step in the second functional, once it is predicted to gain under 4 meV more in the first or 8 meV in the second, and that gain is counted. One that runs out of steps may have up to 50 meV left. The size correction (after Kumagai and Oba) uses a static permittivity of 14 to 20 by axis.", "Only the nearest neighbours are listed, so longer bonds may be left out."], "caution": "Some of these results are doubtful; see the notes after them.", "values": {"host_band_gap_eV": 1.88, "stable_charges": null, "transition_levels": [{"charges": "+3/+2", "above_valence_band_eV": 0.47, "below_conduction_band_eV": 1.41}, {"charges": "+2/0", "above_valence_band_eV": null, "below_conduction_band_eV": null}, {"charges": "0/-1", "above_valence_band_eV": null, "below_conduction_band_eV": null}]}, "structure": {"cell": {"a": 8.49, "b": 10.329, "c": 5.053}, "sites": [["Ca", "4c", 0, 0.1083, 0.25], ["Ca", "8g", 0.2138, 0.3848, 0.25], ["V", "4c", 0, 0.6973, 0.25], ["N", "4c", 0, 0.8728, 0.25], ["N", "8g", 0.1928, 0.6241, 0.25]], "relaxed_in": "r²SCAN", "starting_structure": "a measured one from the Crystallography Open Database"}, "ground_state": {"method": "r²SCAN", "program": "our DFT code", "energy_above_hull_meV_per_atom": 0, "magnetic_order": "none"}, "notes_on_the_results": {"notes": ["VASP then ran HSE06 on five of the defect's structures and on the perfect cell, with the atoms held. Those are the states that were stable in r²SCAN or might become so, and the hybrid hasn't tested any other charge. The valence-band top is the perfect cell's highest level, moved by r²SCAN's step from its k-point to the true top, and the gap of 1.9 eV is HSE06's by our DFT code.", "The study in r²SCAN has these doubts. The closed shell at a charge of +1 came out unstable beside a stable open one, from whose structure it wasn't started. So a lower form or spin of it may have been missed, and its energy and levels aren't settled. That charge may be the lowest in mid-gap, so the energy there isn't settled. A separate search, for the crystal's doping limits, found this defect lower, with a formation energy at the valence-band top of 8.98 eV at a charge of −3. So which charges are stable isn't settled, nor is any level or energy that this undercuts. The hybrid ran only on its structures, so a level beside a charge of +1, 0, −1 and −3 isn't settled here either.", "As the Fermi level rises through the gap, the defect's charge seems to go from +3 to +2, then 0, then −1. (+3/+2) lies 0.47 eV above the valence-band top and 1.41 eV below the conduction-band bottom. (+2/0) isn't settled, and came out 1.01 eV above the valence-band top and 0.88 eV below the conduction-band bottom. It takes more than one electron at once (negative U), and there the charge +1 lies 0.61 eV higher. (0/−1) isn't settled, and came out 1.55 eV above the valence-band top and 0.34 eV below the conduction-band bottom.", "Counting from the valence-band top, the study from r²SCAN's energies, in the same gap, has (+3/+2) at 0.41 eV; (+2/0) at 0.80 eV; (0/−1) at 1.43 eV. Not all of that study's levels are settled.", "At a charge of 0, with one unpaired electron and 58% of the atoms' spin on one N, one N atom nearby moves 1.9 Å, into the empty site, and then has 1 N at 1.37 Å. At a charge of +2, with one unpaired electron and 56% of the atoms' spin on five Ca and one V, one N atom nearby moves 2.7 Å, into the empty site, and then has 2 N at 1.32 to 1.37 Å. At a charge of −1, one N atom nearby moves 1.9 Å, into the empty site, and then has 1 N at 1.45 Å. At a charge of +3, one N atom nearby moves 2.6 Å, into the empty site, and then has 2 N at 1.31 to 1.36 Å.", "At a charge of +2, HSE06 leaves a force of 1.3 eV/Å, net of any in the perfect cell, on an atom, so that state might gain up to some tenths of an eV by relaxing.", "The remaining notes are on the crystal's structure and ground state.", "At its size, the gap in r²SCAN is typically 20 to 40% too narrow, by our tests, and can be under half the real one."]}, "run_times": {"this_property": ["Our DFT code, r²SCAN single point (14 atoms, 48 k-points): 7 s on 4 vCPUs (AMD EPYC).", "Our DFT code, HSE06 single point with band energies (14 atoms, 64 k-points, bands at 2 k-points): 77 s on 16 vCPUs (AMD EPYC).", "Our DFT code, r²SCAN single point with band energies (14 atoms, 90 k-points, bands at 4 k-points): 14 s on 4 vCPUs (AMD EPYC).", "Our DFT code, r²SCAN DFPT Γ-point phonons, permittivity and Born charges with their ground state (14 atoms, 90 k-points, 432-point k-mesh for the density and further k-points of its own for the field's response): 1.8 min on 16 vCPUs (AMD EPYC).", "pydefect, finite-size charge corrections, 23 runs: 2 to 3 s each on 4 vCPUs, summing to 48 s.", "Its runs, timed or not, include those on the perfect crystal, and the semilocal search for the defect's structures."]}}